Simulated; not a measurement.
{"formula": "Y10Sn3Te3", "space_group": "P-62m", "property": "electric field gradients and quadrupole couplings", "method": {"name": "r²SCAN", "program": "dft", "known_error": "In our tests on 74 crystals, none a known magnet or with a U, 83 quadrupole couplings lay typically 10% from the measured ones, but small ones can be far off, and in four salts with nearly degenerate d orbitals Fe's Mössbauer splittings were mostly 1.6 to 3 times too large."}, "notes": ["The gradients are for atoms at rest. Vzz is the tensor's principal value of largest size. A site's number counts its element's sites in the structure's order.", "Spin–orbit coupling is left out, which can move the gradients at and beside Sn and Te. In our tests it moved some heavy elements' by next to nothing, and Bi's in Bi₂Se₃ by over half.", "The gradients are those of the magnetic state, whose order, uneven filling of the orbitals or slight distortion can give a site a gradient or an asymmetry that the structure's symmetry forbids. Where it makes a site's atoms differ, the largest is given."], "caution": "Some of these results are doubtful; see the notes after them.", "structure": {"cell": {"a": 9.021, "c": 6.341}, "sites": [["Y", "3f", 0.2471, 0, 0], ["Y", "3g", 0.7514, 0, 0.5], ["Y", "4h", "1/3", "2/3", 0.2489], ["Sn", "3f", 0.6118, 0, 0], ["Te", "3g", 0.3858, 0, 0.5]], "relaxed_in": "r²SCAN", "starting_structure": "a calculated one from the Alexandria database"}, "values": {"sites": {"Y1": {"Vzz_1e21_V_per_m2": 7.84, "asymmetry": 0.99}, "Y2": {"Vzz_1e21_V_per_m2": 1.67, "asymmetry": 0.47}, "Y3": {"Vzz_1e21_V_per_m2": 3.11, "asymmetry": 0.0}, "Sn": {"Vzz_1e21_V_per_m2": 7.88, "asymmetry": 0.32, "Vzz_axis": "along c"}, "Te": {"Vzz_1e21_V_per_m2": 2.02, "asymmetry": 0.88}}}, "ground_state": {"method": "r²SCAN", "program": "dft", "energy_above_hull_meV_per_atom": 36, "magnetic_order": "ferromagnetic"}, "notes_on_the_results": {"notes": ["By Löwdin's projections, Sn's p orbital along the axis of Vzz holds 1.08 electrons, and the two across it 1.14 each on average. These counts move charge from anions to cations, so they compare only between sites with like neighbours, and to about 0.03 electron. In our tests an imbalance of under 0.2 electron followed the gradient poorly.", "At Y1, Y2, Y3 and Te, a coarser mesh of k-points may change the gradient by up to a quarter, or by 0.04 × 10²¹ V/m² where it is small.", "Where the asymmetry is near 1, Vzz's sign and axis say little.", "The remaining notes are on the crystal's structure and ground state.", "DFT often gives a metal weak moments that the real one lacks, so this one's may not be real."]}, "run_times": {"this_property": ["r²SCAN single point with electric field gradients, 2 runs (16 atoms, spin-polarised): 1.7 min (288 k-points) and 2.2 min (490 k-points) on 16 vCPUs (AMD EPYC).", "r²SCAN single point (16 atoms, 288 k-points, spin-polarised): 2.0 min on 16 vCPUs (AMD EPYC).", "Together these used 94 vCPU-minutes."]}}